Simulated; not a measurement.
{"formula": "YGa", "space_group": "Cmcm", "property": "relaxed structure and ground state", "method": {"name": "PBE+D3", "program": "dft", "in_general": "The crystal is relaxed with density functional theory in a plane-wave PAW code, using PBE+D3, with spin. That is PBE, a GGA functional, with the D3(BJ) correction for dispersion forces. DFT starts from a learned potential's guess (PET-MAD or PET-OMat) where that lies near the starting structure, and from the starting structure too where the guess goes far. A few collinear magnetic orders are tried wherever a moment survives, and the relaxation keeps the starting symmetry unless such an order lowers it. All this is at 0 K, for perfectly ordered crystals, without zero-point energy, spin–orbit coupling or a Hubbard U."}, "values": {"volume_Å3_per_atom": 23.29, "density_g_per_cm3": 5.65, "formation_energy_eV_per_atom": -0.702, "band_gap_eV": 0.0, "magnetic_order": "none"}, "structure": {"cell": {"a": 4.287, "b": 10.798, "c": 4.026}, "sites": [["Y", "4c", 0, 0.1404, 0.25], ["Ga", "4c", 0, 0.4237, 0.25]], "relaxed_in": "PBE+D3", "starting_structure": "a measured one from the Crystallography Open Database", "before_relaxation": {"space_group": "Cmcm", "cell": {"a": 4.302, "b": 10.86, "c": 4.073}, "sites": [["Y", "4c", 0, 0.138, 0.25], ["Ga", "4c", 0, 0.417, 0.25]]}}, "measured": ["Measured at an unlisted temperature: a = 4.302 Å, b = 10.860 Å and c = 4.073 Å (Schob and Parthé, Acta Crystallographica 19, 214, 1965; COD 2310244). The relaxed volume is 2.1% smaller. In the measured cell, the relaxed fractional coordinates put every atom within 0.08 Å of its measured place."], "notes_on_the_results": {"notes": ["Relaxed YGa: space group Cmcm, 4 atoms in the primitive cell, 23.29 Å³ per atom, 5.65 g/cm³", "Neighbours: Y has 7 Ga (4 at 3.02, 1 at 3.06 and 2 at 3.17 Å) and 6 Y (2 at 3.64 and 4 at 3.77 Å). Ga has 2 Ga at 2.60 Å (101° apart) and 7 Y (4 at 3.02, 1 at 3.06 and 2 at 3.17 Å).", "Formation energy: −0.702 eV per atom, from hcp Y (space group P6_3/mmc) and α-Ga (space group Cmce).", "Magnetism: no moments. No lower state came from starting with parallel or opposed spins. The first, coarse run had moments, which died in the relaxation.", "Band gap (PBE+D3): none, so it is a metal. The density of states at the Fermi level, averaged over about 0.1 eV, is 0.92 per eV per atom."]}, "run_times": {"this_calculation": ["PBE+D3 single point, 15 runs: from 4 s (4 atoms, 120 k-points, spin-polarised) to 18 s (8 atoms, 256 k-points, spin-polarised, light settings) on 4 vCPUs, summing to 2.3 min.", "PBE+D3 single point, 2 runs (8 atoms, 192 k-points, spin-polarised, light settings): 5 to 6 s each on 16 vCPUs (AMD EPYC).", "PBE+D3 relaxation, 2 runs (4 atoms, 400 k-points, spin-polarised, 6 steps): 14 to 22 s each on 4 vCPUs.", "PBE+D3 relaxation (4 atoms, 2,304 k-points, 5 steps): 9 s on 16 vCPUs (Intel Xeon).", "PBE+D3 single point with band energies (4 atoms, 480 k-points, bands at 382 k-points): 6 s on 4 vCPUs (AMD EPYC).", "s-dftd3, D3 dispersion energies at several volumes (4 atoms): 1 s on 4 vCPUs (Intel Xeon).", "Together these used 17 vCPU-minutes."]}}